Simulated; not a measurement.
{"material": "amorphous Sn₇₃W₁₄Zn₁₃ oxide", "family": "amorphous oxide semiconductors", "design": {"base": "Sn", "second": "Zn", "second_percent": 13, "third": "W", "third_percent": 14, "fourth": null, "fourth_percent": 0}, "nominal_atomic_percent": {"O": 66.78, "Sn": 24.25, "W": 4.65, "Zn": 4.32}, "method": "One cell of this glass, which learned potentials quenched from the melt and DFT then relaxed. One cell's values scatter about the glass's. Springs kept the hot anions from pairing. So fast a quench leaves more disorder than a real glass has, and the composition may really crystallise or unmix. VASP then calculated the cells in r²SCAN+rVV10 at one k-point, without spin. A cell counts as relaxed if no force is over 0.15 eV/Å. A learned potential proposes how the ions follow a strain or a field, and directions in which it slides are pinned. That can leave one cell's modulus a fifth too high. The moduli are Voigt's averages, an upper bound. Neighbours are counted within 1.32 times the cation's usual distance to its three nearest anions, and their means are over the cations. The mean bond length averages each kind of bond's median. The formation energy is from the elements' crystals and molecules, whose runs had their own cutoff and k-meshes, with no correction. The electrons' responses are plain r²SCAN's. ε∞ is from our DFT code, by perturbation theory on a 3×3×3 mesh, with the cells as VASP had relaxed them. The ions' part of κ is VASP's, with Born charges from a finite field at one k-point. The spectrum is VASP's, of independent electrons on a 3×3×3 mesh, with the empty bands raised by HSE06's shift. Tauc's line is fitted where α is 30,000 to 200,000 per cm, and no gap is given where it ends well below the cells' lowest transitions. The index is at 633 nm, from our DFT code's ε∞, with that spectrum's dispersion.", "check_against_measurements": {"summary": "Against measurements on dense films and bulk glasses of oxides and oxynitrides, this method's mean error, and its root-mean-square error in a change, were: density 1% low and 5% (45 cases); Young's modulus 18% low and 21% (29 cases); index 1% high and 3% (34 cases); dielectric constant κ 3% low and 37% (76 cases); Tauc gap 13% low and 23% (31 cases, and 1 with no value). Over amorphous materials of all sorts, they were 1% high and 2% for 50 bond lengths, and 1% high and 13% for 53 coordination numbers. No formation energy or thermal conductivity was compared. Those cases had ε∞ from VASP's finite field at one k-point, so the index and κ with our DFT code's ε∞ haven't been compared with measurements.", "properties": {"density": {"bar": "met", "least_change_taken_as_resolved": "12%"}, "Young's modulus": {"bar": "missed, with an error in a change of 21% (23% among films), against a bar of 11% and 64% for predicting no change", "least_change_taken_as_resolved": "26%"}, "refractive index": {"bar": "missed, with an error in a change of 4.1% among films, against a bar of 3.5% and 19% for predicting no change", "least_change_taken_as_resolved": "7%"}, "dielectric constant κ": {"bar": "missed, with an error in a change of 37% (45% among films), against a bar of 15% and 90% for predicting no change", "least_change_taken_as_resolved": "57%"}, "mean bond length": {"bar": "missed, with an error in a change of 2.7% among films, against a bar of 2% and 22% for predicting no change", "least_change_taken_as_resolved": "4%"}, "mean coordination number": {"bar": "missed, with an error in a change of 13% (15% among films), against a bar of 10% and 69% for predicting no change", "least_change_taken_as_resolved": "17%"}}}, "atoms_in_the_cell": {"O": 67, "Sn": 24, "W": 5, "Zn": 4}, "density_g_per_cm3": 6.248, "youngs_modulus_gpa": 84.703, "mean_coordination": 5.364, "mean_bond_length_angstrom": 2.012, "formation_energy_ev_per_atom": -1.783, "static_dielectric_constant": 12.586, "refractive_index": 2.055, "tauc_gap_ev": 3.064, "bulk_modulus_gpa": 70.587, "shear_modulus_gpa": 32.578, "electronic_dielectric_constant": 4.033, "hse06_gap_between_levels_at_gamma_ev": 2.656, "failures": [], "structure_from_the_learned_potential": {"cubic_cell_side_angstrom": 11.133, "positions_angstrom": {"O": [[3.244, 0.777, 7.013], [9.034, 8.725, 1.212], [4.436, 7.148, 5.979], [10.449, 0.168, 9.349], [0.404, 3.391, 3.118], [1.508, 1.749, 4.983], [8.783, 2.526, 2.986], [4.574, 0.785, 1.069], [4.477, 2.907, 10.244], [6.697, 1.291, 5.162], [10.092, 6.342, 10.417], [5.225, 9.247, 10.192], [3.232, 4.127, 8.093], [0.625, 5.785, 1.097], [1.43, 1.019, 0.5], [7.254, 6.068, 2.906], [2.48, 8.098, 4.055], [8.854, 4.388, 0.934], [4.298, 0.401, 9.304], [7.053, 6.535, 5.665], [3.082, 2.287, 2.25], [7.12, 0.86, 9.577], [10.1, 1.055, 4.932], [5.607, 4.539, 1.407], [9.109, 4.761, 3.887], [1.392, 9.695, 6.467], [2.473, 7.633, 1.134], [0.084, 3.529, 10.84], [1.875, 7.271, 9.502], [6.461, 3.691, 4.069], [3.946, 9.976, 5.558], [8.302, 10.827, 3.317], [6.176, 8.402, 1.372], [4.784, 6.191, 8.263], [8.695, 9.784, 6.428], [9.682, 6.245, 5.89], [4.323, 6.98, 2.908], [5.176, 4.538, 6.17], [9.82, 0.762, 0.708], [2.615, 4.769, 10.716], [1.766, 6.836, 6.809], [4.555, 6.686, 10.916], [7.188, 6.485, 11.101], [4.163, 2.42, 4.759], [5.508, 2.263, 7.416], [7.182, 10.673, 0.922], [10.892, 8.323, 8.187], [2.998, 10.023, 0.576], [2.459, 5.188, 3.106], [8.814, 7.996, 3.841], [6.177, 9.765, 7.583], [2.216, 4.292, 5.641], [0.259, 9.001, 0.064], [8.322, 9.375, 9.721], [6.473, 4.358, 9.27], [2.977, 9.199, 8.595], [7.649, 3.908, 6.762], [6.772, 2.345, 1.376], [1.532, 2.124, 8.666], [0.29, 4.946, 8.281], [8.264, 6.113, 8.314], [6.206, 9.198, 4.097], [10.556, 3.506, 6.278], [0.329, 7.436, 2.892], [8.297, 1.155, 7.3], [2.397, 10.905, 3.173], [9.015, 3.563, 9.087]], "Sn": [[3.362, 8.31, 10.525], [0.207, 1.732, 10.134], [2.293, 0.006, 5.338], [0.873, 5.416, 10.15], [3.604, 2.151, 8.548], [7.943, 10.489, 8.129], [9.608, 4.833, 7.409], [5.682, 6.501, 1.519], [9.814, 10.12, 10.87], [8.411, 0.222, 5.312], [3.431, 5.582, 6.608], [4.352, 10.324, 7.608], [10.606, 7.446, 1.006], [7.31, 2.57, 8.398], [4.511, 8.308, 4.442], [6.503, 5.571, 7.393], [8.375, 5.188, 10.257], [10.14, 2.937, 4.432], [8.189, 1.048, 1.798], [7.467, 4.057, 2.348], [5.692, 11.13, 10.737], [4.361, 4.919, 9.833], [2.311, 3.264, 3.877], [7.52, 9.114, 2.607]], "W": [[1.399, 8.324, 7.726], [8.459, 6.407, 4.568], [5.73, 2.822, 5.437], [2.1, 6.922, 2.718], [2.767, 0.41, 1.527]], "Zn": [[6.919, 8.291, 10.592], [1.208, 3.467, 7.185], [10.761, 4.094, 1.504], [4.74, 2.831, 1.124]]}}, "structure_relaxed_by_dft": {"cubic_cell_side_angstrom": 11.068, "positions_angstrom": {"O": [[3.197, 0.793, 6.973], [8.974, 8.656, 1.18], [4.412, 7.156, 6.013], [10.31, 0.137, 9.215], [0.415, 3.339, 3.098], [1.476, 1.787, 5.006], [8.728, 2.499, 2.982], [4.547, 0.75, 1.089], [4.469, 2.864, 10.183], [6.657, 1.272, 5.103], [10.04, 6.299, 10.36], [5.188, 9.192, 10.078], [3.208, 4.115, 8.069], [0.644, 5.747, 1.118], [1.409, 1.007, 0.438], [7.243, 6.055, 2.88], [2.463, 8.073, 4.057], [8.811, 4.362, 0.944], [4.256, 0.397, 9.257], [7.027, 6.512, 5.619], [3.047, 2.276, 2.214], [7.101, 0.86, 9.529], [10.08, 0.973, 4.887], [5.559, 4.517, 1.398], [9.091, 4.734, 3.889], [1.313, 9.646, 6.418], [2.486, 7.572, 1.143], [0.074, 3.508, 10.786], [1.87, 7.212, 9.437], [6.432, 3.698, 4.062], [3.911, 9.953, 5.516], [8.28, 10.766, 3.261], [6.095, 8.386, 1.358], [4.773, 6.168, 8.249], [8.692, 9.687, 6.38], [9.666, 6.244, 5.881], [4.307, 6.926, 2.949], [5.126, 4.524, 6.13], [9.781, 0.761, 0.634], [2.633, 4.724, 10.698], [1.712, 6.795, 6.756], [4.54, 6.66, 10.859], [7.144, 6.438, 11.052], [4.123, 2.394, 4.719], [5.468, 2.244, 7.363], [7.16, 10.608, 0.896], [10.79, 8.294, 8.195], [2.962, 9.944, 0.571], [2.456, 5.154, 3.088], [8.792, 7.982, 3.799], [6.185, 9.816, 7.481], [2.194, 4.295, 5.602], [0.289, 8.933, 0.074], [8.272, 9.267, 9.641], [6.455, 4.318, 9.232], [2.931, 9.163, 8.531], [7.595, 3.887, 6.715], [6.746, 2.338, 1.328], [1.486, 2.099, 8.627], [0.309, 4.914, 8.229], [8.22, 6.087, 8.274], [6.19, 9.176, 4.083], [10.467, 3.444, 6.257], [0.299, 7.402, 2.905], [8.272, 1.164, 7.221], [2.299, 10.87, 3.163], [8.987, 3.509, 9.041]], "Sn": [[3.345, 8.265, 10.454], [0.112, 1.716, 10.053], [2.224, 0.014, 5.315], [0.896, 5.358, 10.102], [3.548, 2.139, 8.511], [7.98, 10.439, 8.08], [9.57, 4.813, 7.368], [5.641, 6.476, 1.536], [9.766, 10.012, 10.772], [8.362, 0.176, 5.256], [3.397, 5.57, 6.591], [4.334, 10.278, 7.556], [10.539, 7.383, 1.016], [7.271, 2.545, 8.346], [4.499, 8.282, 4.449], [6.465, 5.556, 7.336], [8.333, 5.147, 10.201], [10.106, 2.865, 4.414], [8.164, 1.052, 1.75], [7.418, 4.038, 2.343], [5.657, 0.0, 10.668], [4.376, 4.878, 9.812], [2.313, 3.247, 3.855], [7.471, 9.069, 2.571]], "W": [[1.357, 8.281, 7.691], [8.457, 6.39, 4.538], [5.691, 2.798, 5.415], [2.075, 6.889, 2.728], [2.721, 0.41, 1.508]], "Zn": [[6.85, 8.22, 10.497], [1.197, 3.408, 7.11], [10.701, 4.069, 1.52], [4.704, 2.805, 1.124]]}}, "run_times": ["r²SCAN response to a field in our DFT code, 4 runs (100 to 101 atoms): 30 to 32 s each on one H100."]}